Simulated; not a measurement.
{"formula": "ScNiSb", "space_group": "F-43m", "property": "spin–orbit splittings at the band edges", "method": {"name": "r²SCAN with spin–orbit coupling", "program": "dft", "known_error": "In our tests on 11 semiconductors with no atom heavier than tellurium, r²SCAN's split-off energies were typically 5% under the measured ones (in Carrier and Wei, arXiv:cond-mat/0403409), while its gaps are usually too narrow, and its spin splittings have had only one test against measurement (Sakano et al., arXiv:1205.3005)."}, "notes": ["The bands, and so the gap, were made self-consistent with spin–orbit coupling, with no atom moved.", "Coordinates of k are in the reciprocal axes of the conventional cell."], "caution": "The crystal's structure or ground state is in some doubt; see the notes after the results.", "structure": {"cell": {"a": 6.077}, "sites": [["Sc", "4a", 0, 0, 0], ["Ni", "4c", 0.25, 0.25, 0.25], ["Sb", "4b", 0.5, 0.5, 0.5]], "relaxed_in": "r²SCAN", "starting_structure": "a calculated one from the Materials Project"}, "values": {"r²SCAN_gap_without_the_coupling_eV": 0.36, "r²SCAN_gap_with_the_coupling_eV": 0.33, "valence_top_at": "Γ", "conduction_bottom_at": "near k = (1, 0.01, 0)", "valence_split_off_energy_eV": 0.1, "valence_spin_splitting_meV": 0, "conduction_spin_splitting_meV": 3, "conduction_spin_splitting_coefficient_α_eV_Å": 0.14}, "measured": ["Measured: band gap 0.38 eV (Arrhenius fit of resistivity)."], "ground_state": {"method": "r²SCAN", "program": "dft", "energy_above_hull_meV_per_atom": 0, "magnetic_order": "none"}, "notes_on_the_results": {"notes": ["Without the coupling, the valence edge at Γ is a threefold level. With it, the edge there is fourfold, counting spins, and a twofold level lies 104 meV lower, which is the split-off energy.", "Without the coupling, the conduction edge isn't a threefold level that lies clear of the other bands, so it gets no split-off energy.", "Spins at the valence edge: the band's two branches lie within 1 meV of each other. At Γ the level is fourfold, or nearly, so no one Rashba coefficient describes it.", "Spins at the conduction edge: the band's two branches lie 3.0 meV apart. The edge lies 0.011 Å⁻¹ from X, where time reversal makes them meet, and under 1 meV lower than the band there. Near X they part by 2αk, with a linear coefficient α of 0.14 eV Å across [1 0 0] and next to nothing along it. The spins turn the opposite way to k as k goes round the point, in Dresselhaus's pattern. Their component along any one axis makes up at most 50% of their squared length, with each direction of k weighted by its splitting squared. The points that are equivalent to it, or nearly, have other axes, and over them all the share is 33%.", "The remaining notes are on the crystal's structure and ground state.", "Without spin–orbit coupling, a narrow gap in r²SCAN of a compound of Sb, Te, Hg or Tl can be too wide as well as too narrow."]}, "run_times": {"this_property": ["r²SCAN+SOC single point with band energies (3 atoms, 7×7×7 k-mesh, with a search for the band edges): 13 s on 4 vCPUs (AMD EPYC)."]}}